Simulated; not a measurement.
{"formula": "Ca3Cu2Ga4", "space_group": "C2/m", "property": "relaxed structure and formation energy", "method": {"name": "r²SCAN", "program": "dft", "known_error": "On alloys and other crystals with few anions or none in our tests, it missed measured formation enthalpies by 0.05 eV per atom and volumes by 1.5% on average. Its competing phases and elements may have used any of our builds. Put on one zero, their energies agreed within 0.13 meV per atom in nine of ten, but about one magnetic run in fifty ended in another state."}, "notes": ["The hull is built from a list of measured and predicted phases of these elements, in the same method. Most of those were relaxed by a learned potential and then loosely by DFT, which in a few left the potential's cell as it was.", "In our tests the cohesive energies of 22 transition metals missed by 0.4 eV per atom on average, and a compound carries its elements' errors in proportion.", "The states at the Fermi level are averaged over about 0.1 eV.", "A label such as Ca1 counts that element's sites, in the structure's order.", "The formation energy is relative to fcc Ca, fcc Cu and α-Ga."], "values": {"formation_energy_eV_per_atom": -0.435, "energy_above_hull_meV_per_atom": 25, "cohesive_energy_eV_per_atom": 3.26, "band_gap_eV": 0.0, "states_at_fermi_level_per_eV_per_atom": 0.48, "unenhanced_sommerfeld_coefficient_mJ_per_K2_per_mol_of_atoms": 1.13, "density_g_per_cm3": 4.67, "volume_Å3_per_atom": 20.81, "magnetic_order": "none", "dimensions_of_bonding": 3, "is_polar": false, "nearest_neighbours_Å": {"Cu–Ga": 2.44, "Ca–Ga": 3.09}, "neighbours": {"Ca1": "8 Ga (2 at 3.13, 4 at 3.16 and 2 at 3.45 Å), 4 Cu at 3.65 Å and 4 Ca at 3.89 Å", "Ca2": "8 Ga at 3.09 to 3.23 Å, 4 Cu (3 at 3.10 and 1 at 3.18 Å) and 3 Ca (1 at 3.57 and 2 at 3.89 Å)", "Cu": "4 Ga (3 at 2.44 and 1 at 2.64 Å), 6 Ca (3 at 3.10, 1 at 3.18 and 2 at 3.65 Å) and 2 Cu at 3.55 Å", "Ga1": "3 Cu (2 at 2.44 and 1 at 2.64 Å), 1 Ga at 2.95 Å and 6 Ca (2 at 3.10, 3 at 3.23 and 1 at 3.45 Å)", "Ga2": "1 Cu at 2.44 Å, 2 Ga at 2.60 Å and 6 Ca at 3.09 to 3.16 Å"}, "lowest_mixture_of_other_formulas": [{"formula": "Ca2CuGa3", "space_group": "Cm", "share_of_atoms": 0.667, "formation_energy_eV_per_atom": -0.496, "structure_is_from": "Alexandria"}, {"formula": "CaCuGa", "space_group": "Imm2", "share_of_atoms": 0.333, "formation_energy_eV_per_atom": -0.389, "structure_is_by_analogy": true}], "energy_above_that_mixture_meV_per_atom": 25}, "structure": {"cell": {"a": 10.621, "b": 4.332, "c": 8.453, "beta": 105.61}, "sites": [["Ca", "2a", 0, 0, 0], ["Ca", "4i", 0.3762, 0, 0.3097], ["Cu", "4i", 0.3267, 0, 0.6645], ["Ga", "4i", 0.1089, 0, 0.4227], ["Ga", "4i", 0.2744, 0, 0.928]], "relaxed_in": "r²SCAN", "before_relaxation": {"source": "a calculated one from the Alexandria database", "space_group": "C2/m", "cell": {"a": 10.716, "b": 4.365, "c": 8.569, "beta": 106.04}, "sites": [["Ca", "2a", 0, 0, 0], ["Ca", "4i", 0.3742, 0, 0.3098], ["Cu", "4i", 0.3291, 0, 0.6677], ["Ga", "4i", 0.1065, 0, 0.422], ["Ga", "4i", 0.2757, 0, 0.929]]}}, "notes_on_the_results": {"notes": ["DFT reaches this structure both by itself and after a learned potential has taken the relaxation's first steps. No distortion of lower symmetry was looked for, except any that an order of spins or orbitals brings, so the crystal may be unstable against one.", "Another structure of this formula, one from Alexandria in space group C2/m too but with its atoms arranged differently, lies 7 meV per atom below the crystal. That structure has a formation energy of −0.442 eV per atom and 20.3 Å³ per atom, and is listed with 9 atoms in its primitive cell. On its own mesh of k-points, that structure's gap is zero in r²SCAN.", "No moments survive from a start with parallel spins."]}, "run_times": {"relaxation_and_ground_state": ["The learned potential PET-MAD, first guess at the structure, which DFT may not use (9 atoms): 18 s on 4 vCPUs (Intel Xeon).", "r²SCAN single point, 3 runs (9 atoms): from 15 s (192 k-points, light settings) to 16 s (60 k-points, spin-polarised) on 4 vCPUs, summing to 47 s.", "r²SCAN single point, 2 runs (9 atoms): 9 s (480 k-points) and 9 s (192 k-points, spin-polarised, light settings) on 16 vCPUs.", "r²SCAN relaxation (9 atoms, 240 k-points, 6 steps): 12 s on 16 vCPUs (AMD EPYC).", "r²SCAN relaxation (9 atoms, 72 k-points, 4 steps): 12 s on 4 vCPUs (AMD EPYC).", "r²SCAN single point with band energies (9 atoms, 240 k-points, bands at 369 k-points): 14 s on 16 vCPUs (AMD EPYC).", "Together these used 17 vCPU-minutes."]}}